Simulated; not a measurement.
{"formula": "Y2W3Si4", "space_group": "P2_1/c", "property": "relaxed structure and formation energy", "method": {"name": "r²SCAN", "program": "our DFT code", "known_error": "On alloys and other crystals with few anions or none in our tests, it missed measured formation enthalpies by 0.05 eV per atom and volumes by 1.5% on average. Its competing phases and elements may have used any of our builds. Put on one zero, their energies agreed within 0.13 meV per atom in nine of ten, but about one magnetic run in fifty ended in another state."}, "notes": ["A learned potential took the relaxation's first steps, and DFT finished it. No distortion of lower symmetry was looked for, except any that an order of spins or orbitals brings, so the crystal may be unstable against one.", "The values with spin–orbit coupling rest on a further run, with no atom moved. All the others leave it out. In our tests on six compounds, our DFT code and VASP differed by 0.01 eV per atom on average in the coupling's effect on the formation energy.", "The hull is built from a list of measured and predicted phases of these elements, in the same method. Most of those were relaxed by a learned potential and then loosely by DFT, which in a few left the potential's cell as it was.", "In our tests the cohesive energies of 22 transition metals missed by 0.4 eV per atom on average, and a compound carries its elements' errors in proportion.", "The states at the Fermi level are averaged over about 0.1 eV.", "A label such as W1 counts that element's sites, in the structure's order.", "The formation energy is relative to hcp Y (ferromagnetic in r²SCAN, unlike the real metal; the moments lower that metal by about 40 meV per Y atom), bcc W and diamond Si.", "Our list of phases has no other structure of this formula, so none was compared."], "structure": {"cell": {"a": 6.811, "b": 6.901, "c": 6.746, "beta": 108.88}, "sites": [["Y", "4e", 0.3099, 0.17, 0.4382], ["W", "2a", 0, 0, 0], ["W", "4e", 0.2481, 0.6594, 0.2521], ["Si", "4e", 0.0051, 0.6316, 0.8736], ["Si", "4e", 0.4099, 0.5459, 0.6332]], "relaxed_in": "r²SCAN", "before_relaxation": {"source": "a calculated one from the Alexandria database", "space_group": "P2_1/c", "cell": {"a": 6.839, "b": 6.921, "c": 6.777, "beta": 108.92}, "sites": [["Y", "4e", 0.3104, 0.1698, 0.4387], ["W", "2a", 0, 0, 0], ["W", "4e", 0.2488, 0.6594, 0.2524], ["Si", "4e", 0.0044, 0.632, 0.8731], ["Si", "4e", 0.4102, 0.5455, 0.6342]]}}, "values": {"formation_energy_eV_per_atom": -0.54, "energy_above_hull_meV_per_atom": 0, "cohesive_energy_eV_per_atom": 6.19, "band_gap_eV": 0.0, "states_at_fermi_level_per_eV_per_atom": 0.27, "unenhanced_sommerfeld_coefficient_mJ_per_K2_per_mol_of_atoms": 0.63, "density_g_per_cm3": 9.32, "volume_Å3_per_atom": 16.67, "magnetic_order": "none", "formation_energy_with_spin_orbit_eV_per_atom": -0.525, "band_gap_with_spin_orbit_eV": 0.0, "states_at_fermi_level_with_spin_orbit_per_eV_per_atom": 0.27, "dimensions_of_bonding": 3, "is_polar": false, "nearest_neighbours_Å": {"Si–Si": 2.51, "W–Si": 2.52, "Y–Si": 2.8}, "neighbours": {"Y": "7 Si at 2.80 to 3.03 Å, 4 W at 3.22 to 3.28 Å and 3 Y (1 at 3.39 and 2 at 3.55 Å)", "W1": "6 Si (2 at 2.66, 2 at 2.67 and 2 at 2.69 Å), 4 W (2 at 2.95 and 2 at 3.07 Å) and 4 Y (2 at 3.22 and 2 at 3.25 Å)", "W2": "6 Si at 2.52 to 2.62 Å, 2 W at 2.95 and 3.07 Å and 2 Y at 3.23 and 3.28 Å", "Si1": "1 Si at 2.51 Å, 5 W at 2.52 to 2.69 Å and 3 Y (1 at 2.83, 1 at 2.84 and 1 at 2.87 Å)", "Si2": "1 Si at 2.56 Å, 4 W at 2.56 to 2.66 Å and 4 Y at 2.80 to 3.03 Å"}, "lowest_mixture_of_other_formulas": [{"formula": "YSi", "space_group": "Cmcm", "share_of_atoms": 0.444, "formation_energy_eV_per_atom": -0.9, "structure_is_from": "the Materials Project"}, {"formula": "W2Si", "space_group": "Fddd", "share_of_atoms": 0.4, "formation_energy_eV_per_atom": -0.158, "structure_is_from": "OQMD"}, {"formula": "W3Si4", "space_group": "I4/mmm", "share_of_atoms": 0.156, "formation_energy_eV_per_atom": -0.27, "structure_is_from": "Alexandria"}], "energy_above_that_mixture_meV_per_atom": -35}, "notes_on_the_results": {"notes": ["The relaxed crystal is itself among the listed phases, one built by analogy with a form of Y₂Mo₃Si₄.", "No lower state came from starting with parallel spins.", "Its electrons could fill whole bands, but these overlap the next by at least 0.71 eV."]}, "run_times": {"relaxation_and_ground_state": ["The learned potential PET-MAD, first guess at the structure, which DFT may not use (18 atoms): 12 s on 4 vCPUs (AMD EPYC).", "Our DFT code, r²SCAN single point (18 atoms, 36 k-points, spin-polarised): 20 s on 4 vCPUs (AMD EPYC).", "Our DFT code, r²SCAN single point, 4 runs (18 atoms): from 8 s (120 k-points, light settings) to 14 s (120 k-points, spin-polarised, light settings) on 16 vCPUs (AMD EPYC), summing to 48 s.", "Our DFT code, r²SCAN relaxation (18 atoms, 150 k-points, 5 steps): 13 s on 16 vCPUs (AMD EPYC).", "Our DFT code, r²SCAN single point with band energies, 3 runs (18 atoms, 150 k-points): from 10 s (bands at 17 k-points) to 19 s (bands at 222 k-points) on 16 vCPUs (AMD EPYC), summing to 43 s.", "Our DFT code, r²SCAN single point with density of states (18 atoms, 72 k-points, 576-point k-mesh for the density of states): 16 s on 16 vCPUs (AMD EPYC).", "Our DFT code, r²SCAN+SOC single point with density of states (18 atoms, 72 k-points, 576-point k-mesh for the density of states): 73 s on 16 vCPUs (AMD EPYC).", "Together these used 54 vCPU-minutes."]}}